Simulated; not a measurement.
{"formula": "TaN", "space_group": "Fm-3m", "property": "dilute substitutional solute", "of": {"solute": "Sn"}, "method": {"name": "r²SCAN supercell, relaxed in a fixed cell and corrected for its strain", "program": "dft", "known_error": "In pure non-magnetic metals, plain r²SCAN missed 22 measured heats of solution by 0.13 eV on average and up to 0.5, 32 changes of volume by 0.6 Å³ and up to 3.8, with transition metals' the worst, and 18 bindings with a vacancy by 0.07 eV and up to 0.2, and all three heats at saturation were 0.3 to 0.7 eV too high; no compound was checked."}, "notes": ["One atom of Sn took the place of one of Ta or N in a supercell of 54 atoms that repeats every 9.3 Å, and the atoms were relaxed in the fixed cell. Each of two unlike sites was calculated.", "No site between the atoms was calculated. Each relaxation kept its starting symmetry, so a lower form with less would have been missed. Zero-point motion and the entropy of vibrations are left out.", "The values leave out spin–orbit coupling."], "caution": "Some of these results are doubtful; see the notes after them.", "values": {"replaces": "Ta", "heat_of_solution_from_its_element_eV": 3.29, "chemical_potential_of_the_replaced_atom_for_that_heat_from_its_element_eV": -0.6, "heat_of_solution_at_saturation_eV": 3.29, "change_of_volume_Å3_per_solute_atom": 8.9, "strongest_binding_with_a_neighbouring_vacancy_that_is_not_rare_at_that_chemical_potential_eV": null}, "structure": {"cell": {"a": 4.396}, "sites": [["Ta", "4a", 0, 0, 0], ["N", "4b", 0.5, 0.5, 0.5]], "relaxed_in": "r²SCAN", "starting_structure": "a calculated one from the Materials Project"}, "ground_state": {"method": "r²SCAN", "program": "dft", "energy_above_hull_meV_per_atom": 397, "magnetic_order": "none"}, "notes_on_the_results": {"notes": ["With a vacancy of N at 2.20 Å, a check fails. The crystal itself has a lower form, into which the defect lets it relax. With the atom put back, the supercell of 54 atoms relaxes to 41 meV per atom under the crystal, or 2.20 eV in all. There N has moved furthest, by 0.30 Å, and to within 0.1 Å the space group is I4mm. The electrons or holes that it frees crowd the bands of so small a supercell, which can make its energy far too high. So any figure below for the binding energy is only as calculated, and doesn't count as a value.", "Its heat of solution on Ta is 3.29 eV, counted from grey Sn (space group Fd-3m). That is for the growth of the host that favours the solute most, with a chemical potential, counted from the element at 0 K, of −0.60 eV for Ta, in equilibrium with solid Ta₅N₆ from the Materials Project. It would be 7.46 eV on N, in the growth that favours each. None of the compounds of Sn that were calculated would form first in that growth, so the heat at saturation is the same. The higher that is, the less dissolves. The host lies 289 meV per atom above its competing phases, which set the chemical potentials. Its own atoms' are on average that much higher, and one element's may be several times that, which would shift the heats. r²SCAN puts grey tin about 0.1 eV too low beside the metal, which raises a heat that is counted from it.", "Relaxing moves the nearest atoms: 6 N by 0.03 Å outwards on average. By the cell's stress and the host's bulk modulus, each atom of Sn would swell the crystal by 8.9 Å³, or 84% of a mean atom's volume. For the fixed cell's strain, 0.10 eV has been taken off its energy there. For so large a misfit, larger cells changed the heats by up to 0.2 eV in our tests. No moment was put on the solute.", "Its binding energy with a vacancy of N at 2.20 Å is −0.62 eV, so they repel. There the Sn, which is on Ta, moves 0.56 Å towards the empty site, which is 25% of the way. With other neighbours it is −1.84 eV for Ta at 3.11 Å. Each is counted from the solute and the vacancy in cells of their own, with every cell corrected for its strain. A lone vacancy takes −2.79 eV on N and −2.47 eV on Ta, in the growth for which the heat of solution is given. A kind that takes over 0.3 eV more than the cheapest is rare, and its binding doesn't count.", "With a vacancy of Ta at 3.11 Å, a check fails. The crystal itself has a lower form, into which the defect lets it relax. With the atom put back, the supercell of 54 atoms relaxes to 45 meV per atom under the crystal, or 2.43 eV in all. There Ta has moved furthest, by 0.28 Å, and to within 0.1 Å the space group is Imm2. That bears on no value, but does on any figure above for that site or pair.", "The remaining notes are on the crystal's structure and ground state.", "The crystal lies 397 meV per atom above another structure of this formula, a measured one (COD 2106407) in space group P-62m."]}, "run_times": {"this_property": ["Choice of a supercell: 3 s on 16 vCPUs (Intel Xeon).", "r²SCAN single point, 4 runs: from 3 s (2 atoms, 21×21×21 k-mesh) to 43 s (54 atoms, 7×7×7 k-mesh) on 4 vCPUs, summing to 55 s.", "r²SCAN single point, 16 runs: from 12 s (53 atoms, 3×3×3 k-mesh, spin-polarised) to 1.8 min (53 atoms, 7×7×7 k-mesh) on 16 vCPUs (AMD EPYC), summing to 11 min.", "r²SCAN relaxation in a fixed cell, 12 runs (3×3×3 k-mesh): from 11 s (54 atoms, 5 steps) to 72 s (53 atoms, 15 steps) on 16 vCPUs, summing to 5.9 min.", "Together these used 4.5 vCPU-hours.", "Its runs, timed or not, include those on the perfect crystal, but not any shared ones behind its elements' energies and its competing phases."]}}